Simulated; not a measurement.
{"material": "amorphous Si₈₁Zr₁₀B₉ oxynitride with 16% N", "nominal_atomic_percent": {"B": 3.2, "N": 10.31, "O": 54.11, "Si": 28.82, "Zr": 3.56}, "how_its_cells_were_made": "The learned potential PET-MAD-S 1.6 cooled 6 melts of about 103 atoms (starting temperature 4000 to 4500 K) at 110 to 120 K/ps, with its pressure corrected to DFT's, to 45% of their starting temperature, and then to 300 K in a few ps. VASP, in r²SCAN+rVV10 without spin, then relaxed each glass's atoms and volume at 0 K. Springs kept the hot anions from pairing. So fast a quench leaves more disorder than a real glass has, and the composition may really crystallise or unmix.", "caution": "Some of these results are doubtful; see the notes after them.", "cell": "Number 6 of 6. One cell's values scatter about the glass's.", "atoms_in_the_cell": {"B": 3, "N": 11, "O": 56, "Si": 30, "Zr": 4}, "structure": {"method": "A learned potential's quench, last relaxed in r²SCAN+rVV10 by our DFT code.", "cubic_cell_side_angstrom": 11.508, "positions_angstrom": {"B": [[10.35, 8.31, 7.75], [11.39, 7.65, 5.53], [2.56, 10.07, 6.95]], "N": [[2.16, 1.65, 6.46], [5.62, 7.66, 10.73], [4.63, 2.05, 5.86], [6.67, 9.43, 1.31], [3.42, 3.77, 8.5], [7.57, 1.42, 11.2], [8.04, 2.87, 1.94], [2.06, 4.59, 1.42], [11.25, 7.74, 6.99], [9.68, 11.41, 9.62], [9.48, 8.71, 8.69]], "O": [[4.13, 9.11, 0.76], [4.9, 6.49, 8.48], [6.61, 6.61, 1.44], [1.09, 3.85, 10.02], [3.65, 5.78, 6.28], [1.35, 4.42, 7.2], [9.42, 1.54, 3.96], [4.86, 2.19, 10.38], [4.63, 10.88, 2.54], [11.35, 8.73, 2.26], [1.91, 6.16, 8.84], [0.73, 10.29, 9.62], [7.63, 0.08, 2.66], [7.54, 10.34, 10.05], [6.65, 0.3, 5.54], [2.45, 3.71, 4.18], [5.53, 7.66, 6.36], [9.04, 10.79, 0.7], [8.39, 7.85, 0.04], [1.84, 7.3, 1.94], [7.36, 6.12, 9.48], [7.31, 2.78, 6.16], [8.9, 9.25, 2.87], [6.02, 4.6, 2.98], [0.21, 0.98, 8.27], [4.11, 6.2, 2.41], [9.87, 5.6, 9.83], [3.25, 0.06, 4.53], [10.49, 8.33, 4.74], [9.1, 10.89, 5.44], [7.76, 10.43, 7.51], [6.66, 2.16, 3.79], [8.41, 4.19, 8.11], [6.06, 3.22, 8.44], [1.08, 2.34, 2.13], [7.04, 9.3, 5.13], [6.08, 7.12, 3.91], [0.95, 6.93, 5.15], [1.54, 9.67, 0.59], [10.9, 10.8, 3.69], [2.87, 8.73, 10.05], [3.29, 6.62, 11.48], [5.5, 2.44, 1.32], [10.11, 2.78, 0.24], [0.27, 7.95, 10.63], [8.01, 4.03, 10.86], [2.65, 8.72, 7.09], [2.26, 9.64, 3.1], [11.18, 0.99, 5.75], [3.67, 10.91, 6.94], [4.45, 9.13, 4.46], [5.3, 11.51, 0.15], [5.24, 4.79, 10.37], [0.46, 1.05, 10.88], [1.3, 10.62, 6.75], [6.27, 5.14, 6.65]], "Si": [[6.42, 3.19, 2.41], [11.4, 0.19, 9.64], [6.2, 1.84, 5.45], [1.92, 4.53, 8.79], [5.76, 8.33, 4.93], [2.8, 6.11, 1.43], [5.67, 6.17, 2.68], [5.76, 6.23, 9.81], [6.82, 7.91, 0.47], [3.96, 8.04, 11.05], [7.02, 3.86, 7.33], [0.85, 0.7, 6.83], [7.61, 10.58, 5.91], [8.45, 11.48, 10.85], [5.82, 1.51, 11.47], [1.92, 3.57, 2.71], [5.18, 10.26, 1.18], [3.62, 10.28, 3.66], [8.13, 1.56, 3.04], [8.51, 2.79, 0.27], [10.2, 0.31, 4.72], [3.52, 0.76, 5.98], [8.64, 10.21, 8.83], [8.08, 10.21, 1.89], [10.42, 9.26, 3.44], [5.09, 6.23, 6.91], [1.43, 8.84, 1.97], [4.79, 3.51, 9.41], [8.44, 4.9, 9.56], [1.37, 9.16, 10.57]], "Zr": [[1.91, 6.9, 6.99], [0.58, 2.84, 0.15], [2.92, 3.55, 6.28], [9.91, 7.47, 10.38]]}}, "density": {"method": "The volume that VASP's r²SCAN+rVV10 gave after the learned potential's quench.", "known_error": "It was 4% from the measured density (root mean square) in 45 oxide glasses and dense films.", "g_per_cm3": 2.5}, "thermal_conductivity": {"method": "Calculated by the harmonic theory of Allen and Feldman, in r²SCAN+rVV10 without spin, by our plane-wave PAW DFT code. That relaxed the cell's atoms again at its volume, to 0.003 eV/Å, and found its force constants by perturbation theory, at 500 eV and Γ. They were interpolated to 4×4×4 wavevectors, with the long-ranged forces of the Born charges. A mode's diffusivity sums its couplings to the others by the heat flux, and we gave that sum's delta function a Gaussian's standard deviation of 1.5 meV, which is four spacings of the lower half of the modes. The modes have Bose–Einstein statistics, and the structure is frozen at every temperature. Anharmonicity, the long free paths of sound waves, any electrons' heat and a film's interfaces are left out.", "known_error": "It usually reads low, and it failed its check on films. For about 55 bulk oxide glasses at room temperature, it gave a median 0.8 of the measured value, and 0.65 to 1.1 for eight in ten. About a quarter of those were measured as diffusivities, which we multiplied by our own heat capacities. For 19 oxide and nitride films the median was 0.8 too, but that range was 0.5 to 1.6, and it predicted the changes between one laboratory's films no better than assuming none. In–Zn and In–Ga–Zn oxides read 0.45 to 0.75, and no oxide of Hf or Zr could be checked. Other temperatures are nearly unchecked, and the cold values can be much lower still, as Si₃N₄'s was at 100 K.", "at_300_k_w_per_m_k": 0.769, "along_x_y_and_z_at_300_k_w_per_m_k": [0.698, 0.807, 0.801], "by_temperature_w_per_m_k": {"100 K": 0.386, "150 K": 0.533, "200 K": 0.636, "250 K": 0.711, "300 K": 0.769, "400 K": 0.849, "500 K": 0.9, "600 K": 0.933}}, "dielectric_response": {"method": "Perturbation theory in r²SCAN+rVV10 by our DFT code, on a shifted 2×2×2 mesh, with the ions' part from the harmonic modes at Γ. One soft mode can dominate that part in a cell.", "known_error": "These weren't themselves checked against measurements. In 356 oxide cells both constants were a median 2% above those of a method in VASP, whose static constant erred by about 25% against measured oxides. That one was 1.6 to 1.8 times too high for five of nine films with much La or Zr, and only 0.4 to 0.6 of the four highest measured constants, those of Nb₂O₅, SrTa₂O₆, LaLuO₃ and a bismuth borate.", "electronic_dielectric_constant": 2.53, "static_dielectric_constant": 5.13, "mean_born_charges_e": {"B": 2.09, "N": -2.06, "O": -1.75, "Si": 3.24, "Zr": 4.37}}, "notes_on_the_results": {"caution": ["In this cell, as last relaxed in r²SCAN+rVV10 by our DFT code, boron has only two neighbours within 2 Å at 1 of 3 sites. The learned potential's fast quench often leaves such atoms, which a real glass needn't have. In r²SCAN+rVV10, cells with them typically have a harmonic mode at 1,800 to 2,100 cm⁻¹, which cells without them lack."]}, "run_times": ["r²SCAN+rVV10 relaxation, perturbation theory with a field and Allen–Feldman sums in our DFT code (104 atoms): 491 s on 16 vCPUs (AMD EPYC)."]}